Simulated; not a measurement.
{"molecule": "Ir(NMe2)", "what": "The cross section and rate for the ionisation of (dimethylamido)iridium by electrons, with its polarisability, in the gas", "formula": "C2H6IrN", "ligands": {"NMe2": "dimethylamido"}, "about": "Each species is calculated as one molecule in vacuum, in its lowest form found. Molecules are chosen to fill series, and some have never been made.", "series": ["The ions of M(NMe2), in the gas", "The ions of IrX, in the gas", "The ions of Ir(NMe2)ₙ, in the gas"], "method": {"structure": "The lowest form found of the neutral, a triplet, from starts that the learned potential OrbMol-v2 proposed. It was relaxed in ωB97X-D3(BJ), in PySCF.", "cross_section": "The binary-encounter-Bethe (BEB) model of Kim and Rudd (Phys. Rev. A 50, 3954), a formula with no fitted constant, on the binding and kinetic energies of Hartree–Fock orbitals from PySCF 2.15.1. Those are in def2-TZVP. The level with the largest share (99%) of the orbital that ωB97X-D3(BJ)'s ion lacks is moved to ωB97M-V's vertical ionisation energy, as is any that lies above that, and the others keep Hartree–Fock's energies, which are often too deep. The rates depend strongly on those levels, so they're rougher than the peak. It's the total over all the ions that a collision gives, but leaves out excitation followed by autoionisation. Orbitals of like energies are listed together. Atoms beyond Ne have that basis uncontracted, and SBKJC core potentials, after Huo and Kim (Chem. Phys. Lett. 319, 576). Ionisation from those cores is left out.", "on_G₀W₀'s_levels": "The same sum, on ωB97X-D3(BJ)'s orbitals in that basis, with their binding energies from PySCF's G₀W₀ (density-fitted, by analytic continuation), and with no level moved. Each estimates a band of the photoelectron spectrum, without spin–orbit coupling, though beyond about 20 eV a real band often breaks up into satellites. Levels that DFT puts deeper than 40 eV only keep DFT's energies, and are marked so. A level's make-up is Löwdin's, in the free atoms' orbitals. Each spin has levels of its own, which only roughly stand for the ion's multiplets.", "dipole_and_polarisability": "ωB97M-V without its VV10 term, in PySCF, with all electrons in x2c-TZVPPall and diffuse functions. The polarisability is the electronic part alone, from the dipole in small static fields."}, "checks_against_measurements": ["On 1 measured peak cross section of a transition metal's compound, BEB on Hartree–Fock's levels is off by 0.30 Å² (2.0%), but that is too few to judge. BEB on G₀W₀'s levels is off by 9.7%.", "The rates, and the cross sections away from the peak, aren't checked.", "On 23 measured first photoelectron bands of transition metals' compounds (mostly closed shells), G₀W₀ is off by a mean of 0.25 eV (2.6%) and at most 0.7 eV, which passes the limit of 5% that was set beforehand. Their deeper levels aren't checked.", "On 16 measured polarisabilities (of hydrides, halides, three metallocenes and OsO4), ωB97M-V is off by a mean of 0.31 Å³ (3.6%), which passes the limit of 6% that was set beforehand, as do its trends. It had no case like this one, so this counts as unchecked."], "vertical_ionisation_energy_eV": {"ωB97M-V": 7.39, "PBE0-D3(BJ)": 7.3, "r²SCAN-D4": 7.39, "B2GP-PLYP-D3(BJ)": 7.51, "CCSD(T)": 7.54}, "Hartree–Fock_orbitals_[binding_eV,kinetic_eV,electrons]": [[7.2, 26.2, 1, "moved to the ionisation energy"], [8.9, 37.6, 1], [8.9, 48.7, 1], [9.2, 39.2, 1], [10.0, 58.3, 2], [11.3, 59.8, 2], [12.2, 60.2, 1], [13.3, 41.7, 1], [13.3, 51.5, 1], [13.8, 42.6, 1], [14.0, 33.1, 2], [14.6, 27.6, 2], [16.5, 25.7, 1], [16.5, 35.5, 2], [17.3, 30.9, 3], [22.6, 40.6, 2], [25.8, 37.2, 2], [32.1, 47.9, 2], [63.6, 60.6, 2], [64.6, 60.2, 1], [67.9, 59.9, 3], [111.9, 46.0, 1], [114.8, 45.4, 1], [305.9, 435.9, 4], [423.2, 601.9, 2]], "BEB_cross_section_Å²": {"8 eV": 0.0931, "10 eV": 0.633, "12 eV": 1.57, "15 eV": 3.2, "20 eV": 6.25, "30 eV": 10.5, "50 eV": 13.8, "70 eV": 14.4, "100 eV": 14.0, "200 eV": 11.1, "500 eV": 6.56, "1000 eV": 3.99}, "its_peak": {"eV": 72, "Å²": 14.4}, "BEB_rate_coefficient_for_Maxwellian_electrons_m³_per_s": {"kT = 2 eV": {"value": 8.3e-16, "with_the_methods'_highest_and_lowest_ionisation_energies": [7.9e-16, 8.6e-16]}, "kT = 3 eV": {"value": 4.9e-15, "with_the_methods'_highest_and_lowest_ionisation_energies": [4.8e-15, 5e-15]}, "kT = 5 eV": {"value": 2.5e-14, "with_the_methods'_highest_and_lowest_ionisation_energies": [2.5e-14, 2.5e-14]}, "kT = 10 eV": {"value": 1.1e-13, "with_the_methods'_highest_and_lowest_ionisation_energies": [1.1e-13, 1.1e-13]}}, "on_G₀W₀'s_levels": {"G₀W₀_levels_[binding_eV,kinetic_eV,electrons,make-up]": [[7.2, 30.1, 1, "59% Ir 6s, 36% Ir 5d"], [7.5, 55.6, 1, "46% N 2p, 40% Ir 5d"], [7.9, 57.2, 2, "97% Ir 5d"], [8.1, 31.5, 1, "59% Ir 6s, 34% Ir 5d"], [8.7, 57.3, 1, "100% Ir 5d"], [8.9, 58.8, 1, "94% Ir 5d"], [9.2, 43.0, 1, "46% N 2p, 35% Ir 5d"], [9.3, 58.4, 1, "99% Ir 5d"], [10.9, 47.8, 1, "57% Ir 5d, 23% N 2p"], [12.8, 42.5, 2, "30% C 2p, 26% N 2p"], [13.5, 33.4, 2, "54% C 2p, 34% H 1s"], [14.1, 28.3, 2, "59% C 2p, 38% H 1s"], [15.5, 36.6, 2, "44% C 2p, 30% N 2p"], [15.8, 27.5, 2, "50% C 2p, 24% H 1s"], [16.3, 32.5, 2, "42% C 2p, 26% N 2p"], [20.4, 41.9, 2, "30% H 1s, 24% C 2s"], [23.2, 38.6, 2, "48% C 2s, 30% H 1s"], [27.8, 49.1, 2, "45% N 2s, 25% C 2s"], [57.8, 60.8, 3, "99% Ir 5p", "DFT's"], [59.3, 60.5, 3, "99% Ir 5p", "DFT's"], [101.7, 46.8, 2, "99% Ir 5s", "DFT's"], [280.2, 435.5, 4, "99% C 1s", "DFT's"], [392.8, 601.4, 2, "100% N 1s", "DFT's"]], "BEB_cross_section_Å²": {"8 eV": 0.173, "10 eV": 1.41, "12 eV": 2.88, "15 eV": 5.05, "20 eV": 8.68, "30 eV": 13.4, "50 eV": 16.8, "70 eV": 17.3, "100 eV": 16.6, "200 eV": 13.0, "500 eV": 7.58, "1000 eV": 4.59}, "its_peak": {"eV": 68, "Å²": 17.3}, "BEB_rate_coefficient_for_Maxwellian_electrons_m³_per_s": {"kT = 2 eV": 1.5e-15, "kT = 3 eV": 8.1e-15, "kT = 5 eV": 3.7e-14, "kT = 10 eV": 1.5e-13}, "agreement": "Its first level, at 7.21 eV, is 2% below ωB97M-V's vertical ionisation energy without its spin–orbit shift. Its peak is 20% above that on Hartree–Fock's levels, and its rate at kT = 3 eV is 65% above theirs."}, "in_ωB97M-V": {"dipole_moment_D": 0.81, "mean_polarisability_Å³": 13.1}, "atoms_in_ωB97X-D3(BJ)_Å": "Ir 0.000 0.000 0.000; C 1.702 2.322 -0.393; N 0.889 1.283 -0.993; C 0.809 1.358 -2.437; H 1.296 3.314 -0.631; H 1.727 2.206 0.689; H 2.730 2.272 -0.776; H 0.192 0.549 -2.825; H 1.810 1.279 -2.881; H 0.370 2.315 -2.750", "run_times": ["ωB97X-D3(BJ) relaxations of a neutral species, with its vibrations, and its single points in four functionals and with spin–orbit coupling, and its ions at that structure, its Hartree–Fock orbitals and its dipole in small fields, in PySCF (10 atoms): 2,336 s on 4 vCPUs (AMD EPYC).", "ωB97X-D3(BJ) single points of a neutral and its cation, with the neutral's Hartree–Fock orbitals and G0W0 levels, in PySCF (10 atoms): 74 s on 4 vCPUs (AMD EPYC)."]}